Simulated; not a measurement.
{"formula": "Ca3ZnON2", "space_group": "P4/mmm", "property": "Seebeck coefficient against doping and temperature", "of": {"carriers": "electrons"}, "method": {"name": "Boltzmann equation at a constant relaxation time, on HSE06's bands with spin–orbit coupling, as our own script fitted them to its levels and r²SCAN's", "program": "The DFT code and BoltzTraP2 26.3.1", "known_error": "In our tests on 16 doped crystals with gaps under 1 eV in r²SCAN, it missed 66 measured coefficients by 20 μV/K in the median, and nine in ten by under 70. Our checks add no k-points between the lines that a note describes, so a value can occasionally be off by several times what they show, above all where many bands cross near an edge, as in a supercell."}, "notes": ["Each mass is that of one parabolic band with as many electrons and the same conductivity or Seebeck coefficient.", "The values without an axis are for grains of all orientations side by side.", "While one sign of carrier conducts, the coefficient depends on how the relaxation time changes with energy, and not on its length. The second set of values has scattering in proportion to the density of states, which in doped crystals missed measurements by more, nearly always falling short, and sometimes had the wrong sign.", "The highest power factor is sought among the dopings of 10¹⁷ to 10²¹ per cm³ that give the coefficient the carriers' own sign, and leave the Fermi level within 0.5 eV of the gap.", "Doping only moves the Fermi level in the static crystal's bands, which is crude at 10²¹ per cm³. Phonon drag and polarons are left out, and whether the crystal can be so doped or so heated isn't calculated."], "structure": {"cell": {"a": 3.526, "c": 8.598}, "sites": [["Ca", "1a", 0, 0, 0], ["Ca", "2h", 0.5, 0.5, 0.266], ["Zn", "1b", 0, 0, 0.5], ["O", "1c", 0.5, 0.5, 0], ["N", "2g", 0, 0, 0.2879]], "relaxed_in": "r²SCAN", "starting_structure": "a calculated one from the Alexandria database"}, "values": {"net_doping_per_cm3": [1e+18, 1e+19, 1e+20, 1e+21], "seebeck_coefficient_microvolt_per_K": {"300 K": [-589, -391, -203, -57], "600 K": [-675, -477, -281, -101], "900 K": [-717, -520, -323, -133]}, "seebeck_coefficient_with_scattering_by_density_of_states_microvolt_per_K": {"300 K": [-535, -338, -156, -51], "600 K": [-636, -439, -247, -90], "900 K": [-688, -492, -297, -118]}, "seebeck_coefficient_by_axis_microvolt_per_K": {"a": {"300 K": [-593, -396, -208, -59], "600 K": [-679, -481, -285, -103], "900 K": [-720, -523, -325, -134]}, "c": {"300 K": [-553, -355, -163, -24], "600 K": [-624, -425, -229, -64], "900 K": [-671, -474, -278, -110]}}, "conductivity_over_relaxation_time_1e18_per_ohm_m_s": {"300 K": [0.027, 0.27, 2.6, 24], "600 K": [0.025, 0.25, 2.5, 23], "900 K": [0.024, 0.24, 2.4, 23]}, "conductivity_over_relaxation_time_by_axis_1e18_per_ohm_m_s": {"a": {"300 K": [0.036, 0.36, 3.6, 34], "600 K": [0.035, 0.35, 3.5, 33], "900 K": [0.034, 0.34, 3.4, 33]}, "c": {"300 K": [0.0086, 0.085, 0.76, 3.1], "600 K": [0.0056, 0.056, 0.52, 3.0], "900 K": [0.0042, 0.042, 0.4, 2.8]}}, "undoped_seebeck_coefficient_microvolt_per_K": {"900 K": 26}, "undoped_seebeck_coefficient_with_scattering_by_density_of_states_microvolt_per_K": {"900 K": 155}, "undoped_seebeck_coefficient_by_axis_microvolt_per_K": {"a": {"900 K": 32}, "c": {"900 K": -70}}, "undoped_conductivity_over_relaxation_time_1e18_per_ohm_m_s": {"900 K": 0.0012}, "undoped_conductivity_over_relaxation_time_by_axis_1e18_per_ohm_m_s": {"a": {"900 K": 0.0018}, "c": {"900 K": 0.0002}}, "undoped_carriers_of_each_sign_per_cm3": {"900 K": 2.5e+16}, "fermi_level_above_the_conduction_band_bottom_eV": {"300 K": [-0.11, -0.05, 0.02, 0.16], "600 K": [-0.28, -0.16, -0.03, 0.15], "900 K": [-0.47, -0.29, -0.1, 0.14]}, "conductivity_mass_in_electron_masses": {"300 K": [1.1, 1.1, 1.1, 1.2], "600 K": [1.1, 1.1, 1.1, 1.2], "900 K": [1.2, 1.2, 1.2, 1.2]}, "seebeck_mass_in_electron_masses": {"300 K": [2.1, 2.1, 2.1, 1.9], "600 K": [2.0, 2.0, 2.0, 1.8], "900 K": [1.9, 1.9, 1.9, 1.7]}, "highest_power_factor_over_relaxation_time_1e10_W_per_m_K2_s": {"300 K": 12, "600 K": 28, "900 K": 42}, "doping_at_that_power_factor_per_cm3": {"300 K": 3e+20, "600 K": 5e+20, "900 K": 7e+20}, "seebeck_coefficient_at_that_power_factor_microvolt_per_K": {"300 K": -133, "600 K": -158, "900 K": -166}, "gap_of_these_bands_eV": 1.47}, "ground_state": {"method": "r²SCAN", "program": "dft", "energy_above_hull_meV_per_atom": 11, "magnetic_order": "none"}, "notes_on_the_results": {"notes": ["The bands are r²SCAN's, corrected by a fit to HSE06's own levels at 61 k-points. Near the edges the fit misses a point that is left out of it by about 1 meV, on average.", "The bands have a gap of 1.47 eV, against a gap of 0.82 eV in r²SCAN with spin–orbit coupling.", "Within 0.3 eV of their bottom, the conduction bands have minima at R (2 valleys). Valleys with a barrier of under 15 meV between them count as one. Where two bands cross, the interpolation can make the crossing look like a valley.", "The sums count the calculated bands' states within 1.2 eV of the band edges, with BoltzTraP2's limit on the Fermi function's argument (fd._FD_XMAX) set to 60. For the second set, our script finds the mean squared velocity at each energy in bins of 0.005 meV, on up to eight randomly shifted k-meshes.", "BoltzTraP2 interpolated the bands from 404 k-points that symmetry leaves distinct, and misses further points near the edges by about 1 meV. The crystal's lattice planes lie up to 8.6 Å apart, so each k-point near a band edge was put on a line of 12 across the zone, at right angles to those planes. As a check, the sums were repeated with lines of half as many, and with a Fourier series that is smoother from one line to the next, each time with other random shifts. That changes the given tables of Seebeck coefficients and conductivities by 1% or less, with a coefficient's size taken as at least 86 μV/K and at most 500.", "The undoped values hang on the gap, and the coefficient above all on the assumption that electrons and holes have the same relaxation time. At 900 K they hold only for a perfect crystal, since a real one's defects can outnumber so few carriers. At 300 and 600 K so few carriers cross the gap that they aren't given.", "The remaining notes are on the crystal's structure and ground state.", "At its size, the gap in r²SCAN is typically 20 to 40% too narrow, by our tests, and can be under half the real one."]}, "run_times": {"this_property": ["r²SCAN+SOC single point with band energies, 3 runs (7 atoms, 192 k-points): from 10 s (bands at 50 k-points) to 15 s (bands at 109 k-points) on 16 vCPUs (Intel Xeon), summing to 37 s.", "r²SCAN+SOC single point with band energies, 2 runs (7 atoms, 192 k-points): 23 s (bands at 14 k-points) and 24 s (bands at 15 k-points) on 4 vCPUs (Intel Xeon).", "Gaussian-process model of a hybrid's correction to the bands, 3 runs: 1 to 2 s each on 4 vCPUs (AMD EPYC), summing to 5 s.", "HSE06+SOC single point with band energies, 2 runs (7 atoms, 64 k-points, light settings): 66 s (bands at 20 k-points) and 77 s (bands at 26 k-points) on 16 vCPUs (Intel Xeon).", "r²SCAN+SOC single point with band energies (7 atoms, 192 k-points, bands at 213 k-points): 40 s on 16 vCPUs (Intel Xeon).", "BoltzTraP2, band interpolation and Boltzmann transport, 3 runs (7 atoms, 6 bands): from 11 s (404 irreducible k-points) to 14 s (282 irreducible k-points) on 4 vCPUs (AMD EPYC), summing to 38 s.", "BoltzTraP2, band interpolation and search for valleys (7 atoms, 6 bands, 197 irreducible k-points): 4 s on 4 vCPUs (AMD EPYC).", "Together these used 65 vCPU-minutes."]}}